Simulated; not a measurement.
{"material": "amorphous Ta₀.₆B₀.₄O₂.₁ on 4H-SiC", "family": "amorphous insulators on GaN and silicon carbide", "design": {"channel": "4H-SiC", "host": "Ta", "guest": "B", "share": 0.4, "nitrogen": 0}, "what": "one periodic stack of amorphous Ta₀.₆B₀.₄O₂.₁ and 4H-SiC(0001), with two interfaces", "formula": "Ta19B13C120H24O79Si120", "method": "Quenched from the melt with the learned potential PET-MAD, and partly relaxed in r²SCAN with the channel's inner planes held. The barriers use this stack's line-up, HSE06 edges for the channel, and dielectric-dependent PBE0 edges for the vibrating glass. The channel is two mirrored halves, whose backs are capped with hydrogen and face each other across a gap.", "check_against_measurements": {"summary": "Barriers for holes were compared with 18 photoemission values from three groups, mostly of simple oxides on GaN. A change of insulator within one group's values was 0.63 eV off, against 1.03 eV for predicting no change, but among the metal oxides alone it was hardly better than predicting no change. Barriers for electrons failed the same check (1.6 eV off, no better than no change), and oxynitrides, the interface's own dipole and the other properties are unchecked.", "properties": {"barrier for holes": {"bar": "missed, with an error in a change of 0.63 eV, where 0.5 was allowed and predicting no change gives 1.03", "least_change_taken_as_resolved": "0.65 eV"}}, "failed": {"barrier for electrons": "an error in a change of 1.63 eV, against a bar of 0.50 and 1.60 for predicting no change"}}, "known_limit": "Against 12 measured cases on GaN and SiC, ten of this method's conduction edges were within about 0.8 eV, as often high as low. MgO's was about 3 eV too low, and that of an oxide of Al and Ti 1.5 eV too high. So a change in the barrier for electrons between insulators was no better than predicting none.", "caveats": ["By our own rule, a cell is partly crystallised if its cations' strongest Bragg peak is over half a perfect crystal's. Glassy ones have 0.15 to 0.4 of it, and some lie between.", "The hybrid's gaps of these glasses can miss those of real films by about 2 eV either way. Silica's is 9.9 eV against a measured 8.9 (Afanas'ev and Stesmans, 2000), and MgO's barriers on GaN are 2.3 eV for holes and 0.1 for electrons, against a measured 1.2 and 2.8 (Supardan and colleagues, 2019)."], "quench_ps": 13.8, "partly_crystallised": false, "strongest_bragg_peak_of_the_cations": 0.185, "barriers_ev": {"electrons": 0.678, "holes": 2.63}, "r2scan_gap_at_one_k_point_ev": 2.394, "largest_force_left_ev_angstrom": 0.093, "structure_from_learned_potential": {"lattice_angstrom": [[9.228, 5.328, 0.0], [-9.228, 5.328, 0.0], [0.0, 0.0, 46.034]], "sites_fractional": [["Si", 0.0049, 0.5019, 0.5905], ["Si", 0.1672, 0.8352, 0.5952], ["Si", 0.9995, 0.0053, 0.595], ["Si", 0.164, 0.3329, 0.5949], ["Si", 0.3325, 0.6722, 0.5967], ["Si", 0.3326, 0.1677, 0.596], ["Si", 0.5003, 0.5105, 0.5981], ["Si", 0.666, 0.8393, 0.5941], ["Si", 0.4938, 0.0026, 0.5971], ["Si", 0.6779, 0.3472, 0.5981], ["Si", 0.8318, 0.6679, 0.5942], ["Si", 0.8353, 0.1686, 0.595], ["C", 0.1702, 0.6728, 0.5803], ["C", 0.3311, 0.0024, 0.5811], ["C", 0.1685, 0.1693, 0.5811], ["C", 0.3313, 0.5031, 0.5832], ["C", 0.4972, 0.8376, 0.5818], ["C", 0.5037, 0.3403, 0.5851], ["C", 0.666, 0.6701, 0.5815], ["C", 0.8333, 0.0028, 0.5805], ["C", 0.6668, 0.1718, 0.5848], ["C", 0.8366, 0.5043, 0.5802], ["C", 0.0, 0.8372, 0.5829], ["C", 0.9996, 0.3324, 0.5796], ["Si", 0.1685, 0.6686, 0.54], ["Si", 0.3328, 0.0001, 0.5407], ["Si", 0.1671, 0.167, 0.5406], ["Si", 0.333, 0.5006, 0.5414], ["Si", 0.4988, 0.8341, 0.541], ["Si", 0.5009, 0.335, 0.5421], ["Si", 0.666, 0.6668, 0.5408], ["Si", 0.8333, 0.0005, 0.5402], ["Si", 0.6665, 0.1677, 0.5418], ["Si", 0.833, 0.5001, 0.5399], ["Si", 0.0002, 0.8344, 0.541], ["Si", 0.9999, 0.3323, 0.5397], ["C", 0.1667, 0.5, 0.5271], ["C", 0.3333, 0.8333, 0.5271], ["C", 0.1667, 1.0, 0.5271], ["C", 0.3333, 0.3333, 0.5271], ["C", 0.5, 0.6667, 0.5271], ["C", 0.5, 0.1667, 0.5271], ["C", 0.6667, 0.5, 0.5271], ["C", 0.8333, 0.8333, 0.5271], ["C", 0.6667, 1.0, 0.5271], ["C", 0.8333, 0.3333, 0.5271], ["C", 0.0, 0.6667, 0.5271], ["C", 0.0, 0.1667, 0.5271], ["Si", 0.1667, 0.5, 0.4859], ["Si", 0.3333, 0.8333, 0.4859], ["Si", 0.1667, 1.0, 0.4859], ["Si", 0.3333, 0.3333, 0.4859], ["Si", 0.5, 0.6667, 0.4859], ["Si", 0.5, 0.1667, 0.4859], ["Si", 0.6667, 0.5, 0.4859], ["Si", 0.8333, 0.8333, 0.4859], ["Si", 0.6667, 1.0, 0.4859], ["Si", 0.8333, 0.3333, 0.4859], ["Si", 0.0, 0.6667, 0.4859], ["Si", 0.0, 0.1667, 0.4859], ["C", 0.1667, 0.6667, 0.4722], ["C", 0.3333, 0.0, 0.4722], ["C", 0.1667, 0.1667, 0.4722], ["C", 0.3333, 0.5, 0.4722], ["C", 0.5, 0.8333, 0.4722], ["C", 0.5, 0.3333, 0.4722], ["C", 0.6667, 0.6667, 0.4722], ["C", 0.8333, 0.0, 0.4722], ["C", 0.6667, 0.1667, 0.4722], ["C", 0.8333, 0.5, 0.4722], ["C", 0.0, 0.8333, 0.4722], ["C", 0.0, 0.3333, 0.4722], ["Si", 0.1667, 0.6667, 0.4312], ["Si", 0.3333, 0.0, 0.4312], ["Si", 0.1667, 0.1667, 0.4312], ["Si", 0.3333, 0.5, 0.4312], ["Si", 0.5, 0.8333, 0.4312], ["Si", 0.5, 0.3333, 0.4312], ["Si", 0.6667, 0.6667, 0.4312], ["Si", 0.8333, 0.0, 0.4312], ["Si", 0.6667, 0.1667, 0.4312], ["Si", 0.8333, 0.5, 0.4312], ["Si", 0.0, 0.8333, 0.4312], ["Si", 0.0, 0.3333, 0.4312], ["C", 1.0, 0.5, 0.4177], ["C", 0.1667, 0.8333, 0.4177], ["C", 0.0, 0.0, 0.4177], ["C", 0.1667, 0.3333, 0.4177], ["C", 0.3333, 0.6667, 0.4177], ["C", 0.3333, 0.1667, 0.4177], ["C", 0.5, 0.5, 0.4177], ["C", 0.6667, 0.8333, 0.4177], ["C", 0.5, 1.0, 0.4177], ["C", 0.6667, 0.3333, 0.4177], ["C", 0.8333, 0.6667, 0.4177], ["C", 0.8333, 0.1667, 0.4177], ["Si", 1.0, 0.5, 0.3765], ["Si", 0.1667, 0.8333, 0.3765], ["Si", 0.0, 0.0, 0.3765], ["Si", 0.1667, 0.3333, 0.3765], ["Si", 0.3333, 0.6667, 0.3765], ["Si", 0.3333, 0.1667, 0.3765], ["Si", 0.5, 0.5, 0.3765], ["Si", 0.6667, 0.8333, 0.3765], ["Si", 0.5, 1.0, 0.3765], ["Si", 0.6667, 0.3333, 0.3765], ["Si", 0.8333, 0.6667, 0.3765], ["Si", 0.8333, 0.1667, 0.3765], ["C", 0.1667, 0.6667, 0.3628], ["C", 0.3333, 0.0, 0.3628], ["C", 0.1667, 0.1667, 0.3628], ["C", 0.3333, 0.5, 0.3628], ["C", 0.5, 0.8333, 0.3628], ["C", 0.5, 0.3333, 0.3628], ["C", 0.6667, 0.6667, 0.3628], ["C", 0.8333, 0.0, 0.3628], ["C", 0.6667, 0.1667, 0.3628], ["C", 0.8333, 0.5, 0.3628], ["C", 0.0, 0.8333, 0.3628], ["C", 0.0, 0.3333, 0.3628], ["H", 0.1667, 0.6667, 0.3396], ["H", 0.3333, 0.0, 0.3396], ["H", 0.1667, 0.1667, 0.3396], ["H", 0.3333, 0.5, 0.3396], ["H", 0.5, 0.8333, 0.3396], ["H", 0.5, 0.3333, 0.3396], ["H", 0.6667, 0.6667, 0.3396], ["H", 0.8333, 0.0, 0.3396], ["H", 0.6667, 0.1667, 0.3396], ["H", 0.8333, 0.5, 0.3396], ["H", 0.0, 0.8333, 0.3396], ["H", 0.0, 0.3333, 0.3396], ["Si", 0.9934, 0.4937, 0.9984], ["Si", 0.1588, 0.8331, 0.9986], ["Si", 0.995, 0.9994, 0.0011], ["Si", 0.1611, 0.331, 0.0019], ["Si", 0.3306, 0.6651, 0.0011], ["Si", 0.3235, 0.1689, 0.9978], ["Si", 0.5002, 0.5027, 0.9997], ["Si", 0.6623, 0.8336, 0.0008], ["Si", 0.4955, 0.9995, 0.9998], ["Si", 0.6628, 0.3383, 0.9997], ["Si", 0.835, 0.6674, 0.0034], ["Si", 0.8281, 0.1701, 0.9992], ["C", 0.1614, 0.6652, 0.0119], ["C", 0.3285, 0.0013, 0.0115], ["C", 0.1612, 0.1648, 0.0147], ["C", 0.3321, 0.4996, 0.0136], ["C", 0.496, 0.8339, 0.0145], ["C", 0.4938, 0.333, 0.0128], ["C", 0.6653, 0.6681, 0.0142], ["C", 0.8284, 0.002, 0.013], ["C", 0.6607, 0.1682, 0.0127], ["C", 0.8314, 0.4982, 0.0146], ["C", 0.9985, 0.8355, 0.0151], ["C", 0.995, 0.3322, 0.0142], ["Si", 0.1653, 0.6663, 0.0539], ["Si", 0.3324, 0.0005, 0.0537], ["Si", 0.166, 0.1661, 0.055], ["Si", 0.3336, 0.4999, 0.0547], ["Si", 0.4994, 0.8337, 0.055], ["Si", 0.4985, 0.3329, 0.0542], ["Si", 0.6661, 0.6668, 0.0551], ["Si", 0.8327, 0.0008, 0.0545], ["Si", 0.6656, 0.167, 0.0543], ["Si", 0.8333, 0.4991, 0.055], ["Si", 0.0004, 0.8341, 0.0553], ["Si", 0.9987, 0.333, 0.0548], ["C", 0.1667, 0.5, 0.0683], ["C", 0.3333, 0.8333, 0.0683], ["C", 0.1667, 1.0, 0.0683], ["C", 0.3333, 0.3333, 0.0683], ["C", 0.5, 0.6667, 0.0683], ["C", 0.5, 0.1667, 0.0683], ["C", 0.6667, 0.5, 0.0683], ["C", 0.8333, 0.8333, 0.0683], ["C", 0.6667, 1.0, 0.0683], ["C", 0.8333, 0.3333, 0.0683], ["C", 0.0, 0.6667, 0.0683], ["C", 0.0, 0.1667, 0.0683], ["Si", 0.1667, 0.5, 0.1094], ["Si", 0.3333, 0.8333, 0.1094], ["Si", 0.1667, 1.0, 0.1094], ["Si", 0.3333, 0.3333, 0.1094], ["Si", 0.5, 0.6667, 0.1094], ["Si", 0.5, 0.1667, 0.1094], ["Si", 0.6667, 0.5, 0.1094], ["Si", 0.8333, 0.8333, 0.1094], ["Si", 0.6667, 1.0, 0.1094], ["Si", 0.8333, 0.3333, 0.1094], ["Si", 0.0, 0.6667, 0.1094], ["Si", 0.0, 0.1667, 0.1094], ["C", 0.1667, 0.6667, 0.1231], ["C", 0.3333, 0.0, 0.1231], ["C", 0.1667, 0.1667, 0.1231], ["C", 0.3333, 0.5, 0.1231], ["C", 0.5, 0.8333, 0.1231], ["C", 0.5, 0.3333, 0.1231], ["C", 0.6667, 0.6667, 0.1231], ["C", 0.8333, 0.0, 0.1231], ["C", 0.6667, 0.1667, 0.1231], ["C", 0.8333, 0.5, 0.1231], ["C", 0.0, 0.8333, 0.1231], ["C", 0.0, 0.3333, 0.1231], ["Si", 0.1667, 0.6667, 0.1641], ["Si", 0.3333, 0.0, 0.1641], ["Si", 0.1667, 0.1667, 0.1641], ["Si", 0.3333, 0.5, 0.1641], ["Si", 0.5, 0.8333, 0.1641], ["Si", 0.5, 0.3333, 0.1641], ["Si", 0.6667, 0.6667, 0.1641], ["Si", 0.8333, 0.0, 0.1641], ["Si", 0.6667, 0.1667, 0.1641], ["Si", 0.8333, 0.5, 0.1641], ["Si", 0.0, 0.8333, 0.1641], ["Si", 0.0, 0.3333, 0.1641], ["C", 1.0, 0.5, 0.1776], ["C", 0.1667, 0.8333, 0.1776], ["C", 0.0, 0.0, 0.1776], ["C", 0.1667, 0.3333, 0.1776], ["C", 0.3333, 0.6667, 0.1776], ["C", 0.3333, 0.1667, 0.1776], ["C", 0.5, 0.5, 0.1776], ["C", 0.6667, 0.8333, 0.1776], ["C", 0.5, 1.0, 0.1776], ["C", 0.6667, 0.3333, 0.1776], ["C", 0.8333, 0.6667, 0.1776], ["C", 0.8333, 0.1667, 0.1776], ["Si", 1.0, 0.5, 0.2188], ["Si", 0.1667, 0.8333, 0.2188], ["Si", 0.0, 0.0, 0.2188], ["Si", 0.1667, 0.3333, 0.2188], ["Si", 0.3333, 0.6667, 0.2188], ["Si", 0.3333, 0.1667, 0.2188], ["Si", 0.5, 0.5, 0.2188], ["Si", 0.6667, 0.8333, 0.2188], ["Si", 0.5, 1.0, 0.2188], ["Si", 0.6667, 0.3333, 0.2188], ["Si", 0.8333, 0.6667, 0.2188], ["Si", 0.8333, 0.1667, 0.2188], ["C", 0.1667, 0.6667, 0.2325], ["C", 0.3333, 0.0, 0.2325], ["C", 0.1667, 0.1667, 0.2325], ["C", 0.3333, 0.5, 0.2325], ["C", 0.5, 0.8333, 0.2325], ["C", 0.5, 0.3333, 0.2325], ["C", 0.6667, 0.6667, 0.2325], ["C", 0.8333, 0.0, 0.2325], ["C", 0.6667, 0.1667, 0.2325], ["C", 0.8333, 0.5, 0.2325], ["C", 0.0, 0.8333, 0.2325], ["C", 0.0, 0.3333, 0.2325], ["H", 0.1667, 0.6667, 0.2557], ["H", 0.3333, 0.0, 0.2557], ["H", 0.1667, 0.1667, 0.2557], ["H", 0.3333, 0.5, 0.2557], ["H", 0.5, 0.8333, 0.2557], ["H", 0.5, 0.3333, 0.2557], ["H", 0.6667, 0.6667, 0.2557], ["H", 0.8333, 0.0, 0.2557], ["H", 0.6667, 0.1667, 0.2557], ["H", 0.8333, 0.5, 0.2557], ["H", 0.0, 0.8333, 0.2557], ["H", 0.0, 0.3333, 0.2557], ["O", 0.4841, 0.6224, 0.6962], ["O", 0.8144, 0.5883, 0.82], ["B", 0.0478, 0.3102, 0.7505], ["Ta", 0.5308, 0.708, 0.6585], ["O", 0.7931, 0.4937, 0.8669], ["B", 0.7378, 0.4632, 0.8942], ["O", 0.1554, 0.3221, 0.9671], ["O", 0.6073, 0.4507, 0.9031], ["O", 0.3641, 0.496, 0.8685], ["O", 0.3018, 0.3328, 0.8214], ["O", 0.6465, 0.5716, 0.7356], ["Ta", 0.5607, 0.9951, 0.7087], ["O", 0.1176, 0.8314, 0.824], ["O", 0.8709, 0.1704, 0.63], ["O", 0.3272, 0.6764, 0.633], ["O", 0.9921, 0.2123, 0.9229], ["O", 0.3224, 0.1476, 0.6313], ["O", 0.5235, 0.8711, 0.6766], ["O", 0.3283, 0.7698, 0.9152], ["Ta", 0.4949, 0.1294, 0.8218], ["O", 0.4073, 0.2867, 0.738], ["O", 0.3956, 0.9393, 0.8075], ["O", 0.2883, 0.3544, 0.9127], ["O", 0.0332, 0.5064, 0.625], ["O", 0.2381, 0.2357, 0.8687], ["B", 0.9985, 0.1676, 0.6331], ["O", 0.584, 0.466, 0.8419], ["B", 0.9943, 0.8842, 0.7431], ["Ta", 0.4496, 0.5297, 0.8286], ["Ta", 0.2258, 0.1839, 0.7194], ["O", 0.2223, 0.8091, 0.6827], ["O", 0.7969, 0.7246, 0.9223], ["O", 0.8292, 0.6496, 0.6294], ["B", 0.1351, 0.3741, 0.6867], ["O", 0.9929, 0.9927, 0.9654], ["O", 0.1132, 0.6275, 0.7944], ["O", 0.3481, 0.6684, 0.9654], ["Ta", 0.6838, 0.5298, 0.9408], ["Ta", 0.9879, 0.7009, 0.7994], ["O", 0.6439, 0.83, 0.9653], ["O", 0.9897, 0.2715, 0.6877], ["O", 0.8813, 0.8505, 0.7257], ["Ta", 0.1514, 0.6575, 0.897], ["O", 0.2307, 0.3335, 0.6947], ["B", 0.8224, 0.5324, 0.6434], ["B", 0.2839, 0.2298, 0.8413], ["O", 0.7458, 0.1671, 0.6996], ["O", 0.4999, 0.5437, 0.6329], ["Ta", 0.8973, 0.3183, 0.9315], ["O", 0.0533, 0.7506, 0.9077], ["B", 0.7268, 0.5156, 0.8433], ["O", 0.7257, 0.0553, 0.8634], ["O", 0.4218, 0.844, 0.8566], ["O", 0.2238, 0.08, 0.6854], ["Ta", 0.9908, 0.8394, 0.9369], ["Ta", 0.1248, 0.6329, 0.6561], ["B", 0.2363, 0.7782, 0.7126], ["O", 0.8213, 0.4717, 0.9181], ["Ta", 0.2683, 0.7481, 0.823], ["O", 0.9251, 0.5689, 0.6652], ["B", 0.0485, 0.5111, 0.7262], ["O", 0.5211, 0.5247, 0.7889], ["O", 0.0673, 0.4709, 0.9094], ["O", 0.913, 0.4134, 0.7147], ["O", 0.6536, 0.8424, 0.6286], ["O", 0.1036, 0.2245, 0.7452], ["O", 0.2972, 0.177, 0.9629], ["O", 0.5174, 0.2525, 0.7905], ["O", 0.6688, 0.3689, 0.9647], ["O", 0.3302, 0.1342, 0.8359], ["O", 0.7508, 0.2181, 0.9011], ["B", 0.2979, 0.3668, 0.883], ["O", 0.1706, 0.5145, 0.6789], ["O", 0.1294, 0.9981, 0.7392], ["O", 0.4713, 0.0891, 0.6863], ["O", 0.6115, 0.7295, 0.8442], ["O", 0.7248, 0.7696, 0.6747], ["O", 0.979, 0.4681, 0.9634], ["O", 0.7528, 0.4293, 0.7658], ["O", 0.5938, 0.8341, 0.908], ["O", 0.9686, 0.7945, 0.7674], ["O", 0.1539, 0.6457, 0.8566], ["O", 0.9144, 0.2555, 0.7642], ["O", 0.17, 0.8241, 0.6316], ["O", 0.3609, 0.8633, 0.7259], ["Ta", 0.5917, 0.8578, 0.8677], ["Ta", 0.4873, 0.8241, 0.9431], ["O", 0.0926, 0.0163, 0.9166], ["O", 0.5968, 0.1086, 0.7476], ["O", 0.8476, 0.6698, 0.968], ["O", 0.6927, 0.1684, 0.8084], ["O", 0.5921, 0.1782, 0.8599], ["Ta", 0.5639, 0.4211, 0.7625], ["B", 0.8789, 0.2846, 0.7001], ["B", 0.6917, 0.1579, 0.8748], ["O", 0.8167, 0.1849, 0.964], ["O", 0.6378, 0.882, 0.7284], ["O", 0.998, 0.0379, 0.6302], ["O", 0.7262, 0.393, 0.6332], ["O", 0.3564, 0.6375, 0.8151], ["Ta", 0.7344, 0.2421, 0.7711], ["O", 0.4951, 0.9813, 0.9633], ["O", 0.1178, 0.4541, 0.7419], ["O", 0.1114, 0.6587, 0.7231], ["Ta", 0.3243, 0.0139, 0.6594], ["Ta", 0.6787, 0.742, 0.7141], ["Ta", 0.1576, 0.1998, 0.9365], ["O", 0.1298, 0.2973, 0.6302], ["O", 0.5297, 0.5203, 0.9639], ["O", 0.1338, 0.8332, 0.9635], ["O", 0.4632, 0.0024, 0.6316]]}, "structure_after_r2scan": {"lattice_angstrom": [[9.228, 5.328, 0.0], [-9.228, 5.328, 0.0], [0.0, 0.0, 46.034]], "sites_fractional": [["Si", 0.0057, 0.4989, 0.5902], ["Si", 0.1681, 0.8317, 0.5953], ["Si", 0.9998, 0.0024, 0.5951], ["Si", 0.1646, 0.3297, 0.5947], ["Si", 0.3325, 0.6676, 0.5963], ["Si", 0.3332, 0.1632, 0.5961], ["Si", 0.5005, 0.5047, 0.597], ["Si", 0.6675, 0.8349, 0.594], ["Si", 0.4967, 0.9996, 0.5965], ["Si", 0.6789, 0.3436, 0.5978], ["Si", 0.8332, 0.6646, 0.5944], ["Si", 0.836, 0.166, 0.5948], ["C", 0.1708, 0.67, 0.5802], ["C", 0.3326, 0.9991, 0.5812], ["C", 0.1697, 0.1663, 0.5813], ["C", 0.3319, 0.4995, 0.5829], ["C", 0.4989, 0.8343, 0.582], ["C", 0.5039, 0.3359, 0.585], ["C", 0.6673, 0.6664, 0.5815], ["C", 0.8334, 0.9996, 0.5805], ["C", 0.6679, 0.1693, 0.5845], ["C", 0.8376, 0.5017, 0.5801], ["C", 0.0009, 0.8346, 0.5832], ["C", 0.0003, 0.3299, 0.5795], ["Si", 0.1685, 0.6683, 0.5399], ["Si", 0.3328, 0.9994, 0.5407], ["Si", 0.1674, 0.1664, 0.5406], ["Si", 0.3328, 0.4997, 0.5412], ["Si", 0.499, 0.8334, 0.541], ["Si", 0.5009, 0.3339, 0.5419], ["Si", 0.6665, 0.6663, 0.5407], ["Si", 0.8333, 0.9999, 0.5403], ["Si", 0.6668, 0.1673, 0.5416], ["Si", 0.8332, 0.4998, 0.5399], ["Si", 0.0003, 0.834, 0.5411], ["Si", 0.9999, 0.3319, 0.5396], ["C", 0.1667, 0.5, 0.5271], ["C", 0.3333, 0.8333, 0.5271], ["C", 0.1667, 1.0, 0.5271], ["C", 0.3333, 0.3333, 0.5271], ["C", 0.5, 0.6667, 0.5271], ["C", 0.5, 0.1667, 0.5271], ["C", 0.6667, 0.5, 0.5271], ["C", 0.8333, 0.8333, 0.5271], ["C", 0.6667, 1.0, 0.5271], ["C", 0.8333, 0.3333, 0.5271], ["C", 0.0, 0.6667, 0.5271], ["C", 0.0, 0.1667, 0.5271], ["Si", 0.1667, 0.5, 0.4859], ["Si", 0.3333, 0.8333, 0.4859], ["Si", 0.1667, 1.0, 0.4859], ["Si", 0.3333, 0.3333, 0.4859], ["Si", 0.5, 0.6667, 0.4859], ["Si", 0.5, 0.1667, 0.4859], ["Si", 0.6667, 0.5, 0.4859], ["Si", 0.8333, 0.8333, 0.4859], ["Si", 0.6667, 1.0, 0.4859], ["Si", 0.8333, 0.3333, 0.4859], ["Si", 0.0, 0.6667, 0.4859], ["Si", 0.0, 0.1667, 0.4859], ["C", 0.1667, 0.6667, 0.4722], ["C", 0.3333, 0.0, 0.4722], ["C", 0.1667, 0.1667, 0.4722], ["C", 0.3333, 0.5, 0.4722], ["C", 0.5, 0.8333, 0.4722], ["C", 0.5, 0.3333, 0.4722], ["C", 0.6667, 0.6667, 0.4722], ["C", 0.8333, 0.0, 0.4722], ["C", 0.6667, 0.1667, 0.4722], ["C", 0.8333, 0.5, 0.4722], ["C", 0.0, 0.8333, 0.4722], ["C", 0.0, 0.3333, 0.4722], ["Si", 0.1667, 0.6667, 0.4312], ["Si", 0.3333, 0.0, 0.4312], ["Si", 0.1667, 0.1667, 0.4312], ["Si", 0.3333, 0.5, 0.4312], ["Si", 0.5, 0.8333, 0.4312], ["Si", 0.5, 0.3333, 0.4312], ["Si", 0.6667, 0.6667, 0.4312], ["Si", 0.8333, 0.0, 0.4312], ["Si", 0.6667, 0.1667, 0.4312], ["Si", 0.8333, 0.5, 0.4312], ["Si", 0.0, 0.8333, 0.4312], ["Si", 0.0, 0.3333, 0.4312], ["C", 1.0, 0.5, 0.4177], ["C", 0.1667, 0.8333, 0.4177], ["C", 0.0, 0.0, 0.4177], ["C", 0.1667, 0.3333, 0.4177], ["C", 0.3333, 0.6667, 0.4177], ["C", 0.3333, 0.1667, 0.4177], ["C", 0.5, 0.5, 0.4177], ["C", 0.6667, 0.8333, 0.4177], ["C", 0.5, 1.0, 0.4177], ["C", 0.6667, 0.3333, 0.4177], ["C", 0.8333, 0.6667, 0.4177], ["C", 0.8333, 0.1667, 0.4177], ["Si", 1.0, 0.5, 0.3765], ["Si", 0.1667, 0.8333, 0.3765], ["Si", 0.0, 0.0, 0.3765], ["Si", 0.1667, 0.3333, 0.3765], ["Si", 0.3333, 0.6667, 0.3765], ["Si", 0.3333, 0.1667, 0.3765], ["Si", 0.5, 0.5, 0.3765], ["Si", 0.6667, 0.8333, 0.3765], ["Si", 0.5, 1.0, 0.3765], ["Si", 0.6667, 0.3333, 0.3765], ["Si", 0.8333, 0.6667, 0.3765], ["Si", 0.8333, 0.1667, 0.3765], ["C", 0.1667, 0.6667, 0.3628], ["C", 0.3333, 0.0, 0.3628], ["C", 0.1667, 0.1667, 0.3628], ["C", 0.3333, 0.5, 0.3628], ["C", 0.5, 0.8333, 0.3628], ["C", 0.5, 0.3333, 0.3628], ["C", 0.6667, 0.6667, 0.3628], ["C", 0.8333, 0.0, 0.3628], ["C", 0.6667, 0.1667, 0.3628], ["C", 0.8333, 0.5, 0.3628], ["C", 0.0, 0.8333, 0.3628], ["C", 0.0, 0.3333, 0.3628], ["H", 0.1667, 0.6667, 0.3396], ["H", 0.3333, 0.0, 0.3396], ["H", 0.1667, 0.1667, 0.3396], ["H", 0.3333, 0.5, 0.3396], ["H", 0.5, 0.8333, 0.3396], ["H", 0.5, 0.3333, 0.3396], ["H", 0.6667, 0.6667, 0.3396], ["H", 0.8333, 0.0, 0.3396], ["H", 0.6667, 0.1667, 0.3396], ["H", 0.8333, 0.5, 0.3396], ["H", 0.0, 0.8333, 0.3396], ["H", 0.0, 0.3333, 0.3396], ["Si", 0.9975, 0.4935, 0.9994], ["Si", 0.1606, 0.8312, 0.9987], ["Si", 0.9973, 0.9981, 0.0008], ["Si", 0.1634, 0.3295, 0.0017], ["Si", 0.3325, 0.6644, 0.0009], ["Si", 0.3267, 0.1669, 0.9987], ["Si", 0.5027, 0.5013, 0.9996], ["Si", 0.6649, 0.8329, 0.0008], ["Si", 0.4982, 0.9986, 0.9998], ["Si", 0.6651, 0.3366, 0.0002], ["Si", 0.8368, 0.6658, 0.0033], ["Si", 0.832, 0.1695, 0.9995], ["C", 0.1645, 0.6652, 0.0122], ["C", 0.3307, 0.9994, 0.0116], ["C", 0.1632, 0.1636, 0.0147], ["C", 0.3341, 0.4988, 0.0132], ["C", 0.4981, 0.8329, 0.0143], ["C", 0.4961, 0.332, 0.013], ["C", 0.6675, 0.6673, 0.014], ["C", 0.8311, 0.001, 0.0129], ["C", 0.6635, 0.167, 0.0126], ["C", 0.8337, 0.4974, 0.0146], ["C", 1.0, 0.8341, 0.0149], ["C", 0.9983, 0.3311, 0.0146], ["Si", 0.1659, 0.6664, 0.0541], ["Si", 0.3327, 0.9999, 0.0538], ["Si", 0.166, 0.1658, 0.055], ["Si", 0.3338, 0.4997, 0.0546], ["Si", 0.4996, 0.8334, 0.055], ["Si", 0.4988, 0.3329, 0.0543], ["Si", 0.6665, 0.6667, 0.0549], ["Si", 0.8331, 0.0006, 0.0544], ["Si", 0.666, 0.1668, 0.0543], ["Si", 0.8336, 0.499, 0.0551], ["Si", 0.0005, 0.8339, 0.0552], ["Si", 0.9992, 0.3326, 0.0549], ["C", 0.1667, 0.5, 0.0683], ["C", 0.3333, 0.8333, 0.0683], ["C", 0.1667, 1.0, 0.0683], ["C", 0.3333, 0.3333, 0.0683], ["C", 0.5, 0.6667, 0.0683], ["C", 0.5, 0.1667, 0.0683], ["C", 0.6667, 0.5, 0.0683], ["C", 0.8333, 0.8333, 0.0683], ["C", 0.6667, 1.0, 0.0683], ["C", 0.8333, 0.3333, 0.0683], ["C", 0.0, 0.6667, 0.0683], ["C", 0.0, 0.1667, 0.0683], ["Si", 0.1667, 0.5, 0.1094], ["Si", 0.3333, 0.8333, 0.1094], ["Si", 0.1667, 1.0, 0.1094], ["Si", 0.3333, 0.3333, 0.1094], ["Si", 0.5, 0.6667, 0.1094], ["Si", 0.5, 0.1667, 0.1094], ["Si", 0.6667, 0.5, 0.1094], ["Si", 0.8333, 0.8333, 0.1094], ["Si", 0.6667, 1.0, 0.1094], ["Si", 0.8333, 0.3333, 0.1094], ["Si", 0.0, 0.6667, 0.1094], ["Si", 0.0, 0.1667, 0.1094], ["C", 0.1667, 0.6667, 0.1231], ["C", 0.3333, 0.0, 0.1231], ["C", 0.1667, 0.1667, 0.1231], ["C", 0.3333, 0.5, 0.1231], ["C", 0.5, 0.8333, 0.1231], ["C", 0.5, 0.3333, 0.1231], ["C", 0.6667, 0.6667, 0.1231], ["C", 0.8333, 0.0, 0.1231], ["C", 0.6667, 0.1667, 0.1231], ["C", 0.8333, 0.5, 0.1231], ["C", 0.0, 0.8333, 0.1231], ["C", 0.0, 0.3333, 0.1231], ["Si", 0.1667, 0.6667, 0.1641], ["Si", 0.3333, 0.0, 0.1641], ["Si", 0.1667, 0.1667, 0.1641], ["Si", 0.3333, 0.5, 0.1641], ["Si", 0.5, 0.8333, 0.1641], ["Si", 0.5, 0.3333, 0.1641], ["Si", 0.6667, 0.6667, 0.1641], ["Si", 0.8333, 0.0, 0.1641], ["Si", 0.6667, 0.1667, 0.1641], ["Si", 0.8333, 0.5, 0.1641], ["Si", 0.0, 0.8333, 0.1641], ["Si", 0.0, 0.3333, 0.1641], ["C", 1.0, 0.5, 0.1776], ["C", 0.1667, 0.8333, 0.1776], ["C", 0.0, 0.0, 0.1776], ["C", 0.1667, 0.3333, 0.1776], ["C", 0.3333, 0.6667, 0.1776], ["C", 0.3333, 0.1667, 0.1776], ["C", 0.5, 0.5, 0.1776], ["C", 0.6667, 0.8333, 0.1776], ["C", 0.5, 1.0, 0.1776], ["C", 0.6667, 0.3333, 0.1776], ["C", 0.8333, 0.6667, 0.1776], ["C", 0.8333, 0.1667, 0.1776], ["Si", 1.0, 0.5, 0.2188], ["Si", 0.1667, 0.8333, 0.2188], ["Si", 0.0, 0.0, 0.2188], ["Si", 0.1667, 0.3333, 0.2188], ["Si", 0.3333, 0.6667, 0.2188], ["Si", 0.3333, 0.1667, 0.2188], ["Si", 0.5, 0.5, 0.2188], ["Si", 0.6667, 0.8333, 0.2188], ["Si", 0.5, 1.0, 0.2188], ["Si", 0.6667, 0.3333, 0.2188], ["Si", 0.8333, 0.6667, 0.2188], ["Si", 0.8333, 0.1667, 0.2188], ["C", 0.1667, 0.6667, 0.2325], ["C", 0.3333, 0.0, 0.2325], ["C", 0.1667, 0.1667, 0.2325], ["C", 0.3333, 0.5, 0.2325], ["C", 0.5, 0.8333, 0.2325], ["C", 0.5, 0.3333, 0.2325], ["C", 0.6667, 0.6667, 0.2325], ["C", 0.8333, 0.0, 0.2325], ["C", 0.6667, 0.1667, 0.2325], ["C", 0.8333, 0.5, 0.2325], ["C", 0.0, 0.8333, 0.2325], ["C", 0.0, 0.3333, 0.2325], ["H", 0.1667, 0.6667, 0.2557], ["H", 0.3333, 0.0, 0.2557], ["H", 0.1667, 0.1667, 0.2557], ["H", 0.3333, 0.5, 0.2557], ["H", 0.5, 0.8333, 0.2557], ["H", 0.5, 0.3333, 0.2557], ["H", 0.6667, 0.6667, 0.2557], ["H", 0.8333, 0.0, 0.2557], ["H", 0.6667, 0.1667, 0.2557], ["H", 0.8333, 0.5, 0.2557], ["H", 0.0, 0.8333, 0.2557], ["H", 0.0, 0.3333, 0.2557], ["O", 0.4993, 0.5993, 0.6955], ["O", 0.8497, 0.5391, 0.8198], ["B", 0.0578, 0.2911, 0.7504], ["Ta", 0.5434, 0.6919, 0.6582], ["O", 0.8295, 0.4827, 0.8696], ["B", 0.764, 0.4557, 0.8962], ["O", 0.1584, 0.3183, 0.9667], ["O", 0.6303, 0.441, 0.9029], ["O", 0.3987, 0.4775, 0.8697], ["O", 0.3477, 0.3114, 0.8244], ["O", 0.655, 0.5466, 0.7355], ["Ta", 0.5656, 0.9741, 0.7072], ["O", 0.1313, 0.7952, 0.8214], ["O", 0.8711, 0.168, 0.6298], ["O", 0.323, 0.6653, 0.6326], ["O", 0.0081, 0.2124, 0.9217], ["O", 0.3242, 0.1376, 0.6315], ["O", 0.5196, 0.844, 0.6762], ["O", 0.3364, 0.7847, 0.9148], ["Ta", 0.5221, 0.0819, 0.8226], ["O", 0.4201, 0.2611, 0.7406], ["O", 0.4035, 0.9039, 0.8016], ["O", 0.3085, 0.3423, 0.9139], ["O", 0.0357, 0.5006, 0.6247], ["O", 0.3124, 0.222, 0.8725], ["B", 0.9982, 0.1643, 0.6336], ["O", 0.6293, 0.4663, 0.8437], ["B", 0.0081, 0.8579, 0.743], ["Ta", 0.486, 0.5138, 0.8307], ["Ta", 0.2396, 0.1667, 0.7206], ["O", 0.2333, 0.7962, 0.6817], ["O", 0.802, 0.7204, 0.9219], ["O", 0.8322, 0.6429, 0.6296], ["B", 0.147, 0.3504, 0.6852], ["O", 0.9984, 0.9907, 0.9649], ["O", 0.1439, 0.5981, 0.7928], ["O", 0.3503, 0.6694, 0.9649], ["Ta", 0.6882, 0.5241, 0.9412], ["Ta", 0.0097, 0.6619, 0.7965], ["O", 0.6482, 0.8297, 0.9651], ["O", 0.0022, 0.2416, 0.6851], ["O", 0.8911, 0.8232, 0.7266], ["Ta", 0.1636, 0.6612, 0.8972], ["O", 0.2447, 0.3166, 0.6955], ["B", 0.8273, 0.5254, 0.6432], ["B", 0.3376, 0.2098, 0.8438], ["O", 0.7557, 0.1352, 0.6968], ["O", 0.5008, 0.5304, 0.6322], ["Ta", 0.9209, 0.3227, 0.9328], ["O", 0.0573, 0.7487, 0.9063], ["B", 0.7666, 0.4955, 0.8445], ["O", 0.7673, 0.0484, 0.8681], ["O", 0.4729, 0.8712, 0.8507], ["O", 0.2353, 0.0656, 0.6862], ["Ta", 0.9956, 0.8348, 0.9365], ["Ta", 0.1309, 0.6156, 0.6565], ["B", 0.2448, 0.7578, 0.711], ["O", 0.8418, 0.4712, 0.9211], ["Ta", 0.2938, 0.7244, 0.8207], ["O", 0.9309, 0.5599, 0.6649], ["B", 0.0556, 0.484, 0.7233], ["O", 0.5534, 0.5024, 0.7905], ["O", 0.0933, 0.4792, 0.9115], ["O", 0.9232, 0.3828, 0.7112], ["O", 0.6586, 0.8313, 0.6288], ["O", 0.1158, 0.2062, 0.7458], ["O", 0.3036, 0.1724, 0.9636], ["O", 0.564, 0.225, 0.7929], ["O", 0.6702, 0.3648, 0.965], ["O", 0.3639, 0.1018, 0.836], ["O", 0.776, 0.2235, 0.9018], ["B", 0.3418, 0.3511, 0.8849], ["O", 0.1765, 0.4887, 0.6771], ["O", 0.1393, 0.9777, 0.7392], ["O", 0.4772, 0.0674, 0.6863], ["O", 0.6388, 0.7209, 0.8458], ["O", 0.7371, 0.7597, 0.6746], ["O", 0.9926, 0.4702, 0.9645], ["O", 0.7725, 0.4049, 0.7641], ["O", 0.586, 0.815, 0.9075], ["O", 0.9905, 0.7624, 0.7656], ["O", 0.2026, 0.6512, 0.8578], ["O", 0.9271, 0.2398, 0.7645], ["O", 0.1749, 0.8201, 0.6318], ["O", 0.3665, 0.8382, 0.7255], ["Ta", 0.6209, 0.8544, 0.8679], ["Ta", 0.4917, 0.824, 0.9433], ["O", 0.0984, 0.0118, 0.9161], ["O", 0.6134, 0.0883, 0.7458], ["O", 0.8508, 0.665, 0.9677], ["O", 0.7029, 0.1002, 0.8066], ["O", 0.6364, 0.1701, 0.8581], ["Ta", 0.5874, 0.4001, 0.7624], ["B", 0.8892, 0.2529, 0.6972], ["B", 0.7289, 0.1535, 0.8761], ["O", 0.8284, 0.1852, 0.964], ["O", 0.6449, 0.8578, 0.7273], ["O", 0.9976, 0.0347, 0.6303], ["O", 0.729, 0.3867, 0.6329], ["O", 0.3872, 0.6161, 0.8167], ["Ta", 0.7393, 0.209, 0.7723], ["O", 0.4998, 0.9819, 0.9633], ["O", 0.1249, 0.4325, 0.7403], ["O", 0.1169, 0.6312, 0.7189], ["Ta", 0.3282, 0.9996, 0.6581], ["Ta", 0.6901, 0.7221, 0.7139], ["Ta", 0.1668, 0.1926, 0.9371], ["O", 0.1303, 0.2936, 0.63], ["O", 0.5342, 0.5178, 0.9636], ["O", 0.1362, 0.8283, 0.9634], ["O", 0.471, 0.9967, 0.6315]]}, "definitions": "The barrier for holes is the channel's valence edge less the insulator's, and that for electrons is the insulator's conduction edge less the channel's. By our own rule, the glass's valence edge passes over one filled level for every 20 anions, which in oxides usually puts it 0.2 to 0.7 eV under the highest, and with nitrogen can put it further. Its conduction edge passes over up to as many empty levels that are spread over fewer than ten atoms.", "run_times": ["r²SCAN and HSE06 on the channel's crystal (8 atoms): 8 s on 16 vCPUs (Intel Xeon).", "melt, quench and vibrations of the glass with PET-MAD, 6 runs (105 atoms): 1,685 to 2,879 s each on 4 vCPUs (AMD EPYC).", "r²SCAN relaxation of the glass in the DFT code, 6 runs (105 atoms): 260 to 585 s each on 16 vCPUs (AMD EPYC, Intel Xeon).", "levels of the glass in the DFT code, once with HSE06 and twice with dielectric-dependent PBE0, 6 runs (105 atoms): 234 to 442 s each on 16 vCPUs (AMD EPYC).", "melt and quench of the insulator on the channel with PET-MAD, 10 runs (279 atoms): 723 to 2,339 s each on 16 vCPUs (AMD EPYC, Intel Xeon).", "r²SCAN relaxation of the stack in the DFT code, 10 runs (375 atoms): 193 to 416 s each on 16 vCPUs (AMD EPYC, Intel Xeon)."]}